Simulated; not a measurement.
{"formula": "SrBiS2F", "space_group": "P4/nmm", "property": "point defect", "of": {"defect": "Cl on S's site", "site": ["S", "2c", 0.25, 0.25, 0.81]}, "method": {"name": "HSE06 supercell at one k-point, with the atoms held where r²SCAN+rVV10 left them after a search in PBEsol, and corrected for its size", "program": "VASP 6.6.1, with our DFT code for the band gap and the permittivities, and pydefect 0.10.1 for the correction", "known_error": "Twenty donors' levels were 0.13 eV from measured ones on average, but the eight deeper than 0.1 eV were 0.3 off and the worst 1.2."}, "notes": ["Only the nearest neighbours are listed, so longer bonds may be left out.", "A shallow level's depth isn't the hybrid's own, since the model takes its mass and permittivity from the study in r²SCAN.", "The remaining notes are on the crystal's structure and ground state.", "The ground state's two gaps alone don't show whether spin–orbit coupling has inverted the bands.", "Without spin–orbit coupling, the gap in r²SCAN+rVV10 of a compound of Pb, Bi or Po can be far wider than the real one, as it is in PbTe and Bi₂Te₃.", "With spin–orbit coupling a gap in r²SCAN+rVV10 is usually too narrow, unless the bands are inverted, so it needn't be nearer the real one than the gap without."], "caution": "Some of these results are doubtful; see the notes after them.", "values": {"host_band_gap_eV": 1.22, "stable_charges": [1, 0], "further_charges_may_be_stable": true, "transition_levels": [{"charges": "+1/0", "above_valence_band_eV": 1.22, "below_conduction_band_eV": 0.0, "kind": "shallow donor"}]}, "structure": {"origin_choice": 2, "cell": {"a": 4.03, "c": 13.905}, "sites": [["Sr", "2c", 0.25, 0.25, 0.1031], ["Bi", "2c", 0.25, 0.25, 0.6315], ["S", "2c", 0.25, 0.25, 0.3891], ["S", "2c", 0.25, 0.25, 0.81], ["F", "2a", 0.75, 0.25, 0]], "relaxed_in": "r²SCAN+rVV10", "starting_structure": "a measured one from the Crystallography Open Database"}, "ground_state": {"method": "r²SCAN+rVV10", "program": "our DFT code", "energy_above_hull_meV_per_atom": 0, "magnetic_order": "none"}, "notes_on_the_results": {"notes": ["By its imaginary polar vibration the perfect crystal would distort at 0 K, and these numbers are for the undistorted form.", "Charges from +1 to −1 were calculated, in a supercell of 80 atoms whose images lie 11.4 Å apart. There, at one mean-value k-point, away from Γ, VASP relaxed ten defect structures with PBEsol, and then, with r²SCAN+rVV10, the best at each charge that the defect held. A relaxation stops, often at its first step in the second functional, once it is predicted to gain under 4 meV more in the first or 8 meV in the second, and that gain is counted. One that runs out of steps may have up to 50 meV left. The size correction (after Kumagai and Oba) uses a static permittivity taken as 15 to over 200 by axis. In our DFT code's perturbation theory with r²SCAN a polar vibration is imaginary, at 76i cm⁻¹, so the crystal has no static permittivity of its own, and that vibration is taken as real and very soft. Of two sites it is on the one that is lowest at a charge of +1, by 0.91 eV in PBEsol. Its other charges were started only there, and on another site its levels may differ.", "VASP then ran HSE06 on two of the defect's structures and on the perfect cell, with the atoms held. Those are the states that were stable in r²SCAN or might become so, and the hybrid hasn't tested any other charge. The valence-band top is the perfect cell's highest level, moved by r²SCAN's step from its k-point to the true top, and the gap of 1.2 eV is HSE06's by our DFT code. These values leave out spin–orbit coupling, which narrows the ground state's gap by 0.51 eV.", "As the Fermi level rises through the gap, the defect's charge goes from +1 to 0. (+1/0) is shallow: no deeper state of its electron was found, and a hydrogen-like model with a calculated band mass of 0.24 free-electron masses binds it by under 0.01 eV. No negative state was found to be stable in the gap.", "Counting from the valence-band top, the study from r²SCAN+rVV10's energies, in the same gap, has (+1/0) shallow, under 0.01 eV from the conduction-band bottom by a hydrogen-like model.", "At a charge of +1, it has 1 Bi at 2.87 Å, 4 Sr at 3.13 Å and 4 F at 3.33 Å, where S had 1 Bi at 2.48 Å, 4 Sr at 3.10 Å and 4 F at 3.32 Å.", "In HSE06 some of the charge is in a band at a charge of 0, so that state is left out.", "At a charge of −1 the extra electrons spread widely from each of the search's usual starting structures that settled in PBEsol, whose conduction band lies too low. So three distorted starting structures were relaxed again at a k-point where that band lies 1.14 eV higher. None gave a settled structure with those electrons localised in the gap. A DX centre isn't ruled out.", "These further numbers aren't settled. A state at a charge of 0 isn't counted, since some of the charge is in a band. If it is counted, then by HSE06's own states, at +1 and 0, (+1/0) lies 0.55 eV inside the conduction band. The energy of so spread an electron depends on the cell. At its one k-point, the perfect crystal's lowest empty level lies 0.70 eV above the conduction-band bottom, and the electron gains up to 0.07 eV by exchange with itself."]}, "run_times": {"this_property": ["Our DFT code, r²SCAN single point, 2 runs (10 atoms): 7 s (36 k-points) and 11 s (243 k-points) on 4 vCPUs (AMD EPYC).", "Our DFT code, r²SCAN single point with band energies, 6 runs (10 atoms): from 6 s (36 k-points, bands at 8 k-points) to 10 s (147 k-points, bands at 4 k-points) on 4 vCPUs (AMD EPYC), summing to 48 s.", "Our DFT code, HSE06 single point with band energies (10 atoms, 98 k-points, bands at 1 k-point): 52 s on 16 vCPUs (AMD EPYC).", "Our DFT code, r²SCAN DFPT Γ-point phonons, permittivity and Born charges with their ground state (10 atoms, 128 k-points, 2,000-point k-mesh for the density and further k-points of its own for the field's response): 80 s on 16 vCPUs (AMD EPYC).", "pydefect, finite-size charge corrections, 10 runs: 3 to 4 s each on 4 vCPUs, summing to 35 s.", "Its runs, timed or not, include those on the perfect crystal, and the semilocal search for the defect's structures."]}}